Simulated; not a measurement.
{"formula": "Tl2CdInCl5", "space_group": "Immm", "property": "spin–orbit splittings at the band edges", "method": {"name": "r²SCAN with spin–orbit coupling", "program": "dft", "known_error": "In our tests on 11 semiconductors with no atom heavier than tellurium, r²SCAN's split-off energies were typically 5% under the measured ones (in Carrier and Wei, arXiv:cond-mat/0403409), while its gaps are usually too narrow, and its spin splittings have had only one test against measurement (Sakano et al., arXiv:1205.3005)."}, "notes": ["The bands, and so the gap, were made self-consistent with spin–orbit coupling, with no atom moved.", "The crystal has an inversion, which with time reversal keeps every level twofold, so no band's spins are split.", "Coordinates of k are in the reciprocal axes of the conventional cell.", "The remaining notes are on the crystal's structure and ground state.", "Without spin–orbit coupling, the gap in r²SCAN+rVV10 of a halide of Tl or Pb is typically about 10% too narrow."], "structure": {"cell": {"a": 5.013, "b": 7.207, "c": 15.152}, "sites": [["Tl", "4i", 0, 0, 0.2066], ["Cd", "2b", 0, 0.5, 0.5], ["In", "2d", 0.5, 0, 0.5], ["Cl", "2a", 0, 0, 0], ["Cl", "8l", 0, 0.2457, 0.3763]], "relaxed_in": "r²SCAN+rVV10", "starting_structure": "a calculated one from the Alexandria database"}, "values": {"r²SCAN_gap_without_the_coupling_eV": 3.34, "r²SCAN_gap_with_the_coupling_eV": 3.24, "valence_top_at": "near k = (0, 0.3, 0.99)", "conduction_bottom_at": "zone-boundary point k = (0, 0.5, 0.5)", "valence_spin_splitting_meV": 0, "valence_spin_splitting_coefficient_α_eV_Å": 0, "conduction_spin_splitting_meV": 0, "conduction_spin_splitting_coefficient_α_eV_Å": 0}, "ground_state": {"method": "r²SCAN+rVV10", "program": "dft", "energy_above_hull_meV_per_atom": 91, "magnetic_order": "none"}, "notes_on_the_results": {"notes": ["Without the coupling, neither edge is a threefold level that lies clear of the other bands, so no split-off energy is given."]}, "run_times": {"this_property": ["r²SCAN single point, 2 runs (9 atoms): 9 s (48 k-points) and 12 s (135 k-points) on 4 vCPUs (Intel Xeon).", "r²SCAN single point with band energies, 3 runs (9 atoms, 48 k-points): from 11 s (bands at 19 k-points) to 14 s (bands at 44 k-points) on 4 vCPUs (Intel Xeon), summing to 36 s.", "r²SCAN+SOC single point with band energies (9 atoms, 48 k-points, with a search for the band edges over many further k-points): 21 s on 16 vCPUs (Intel Xeon).", "Together these used 9.4 vCPU-minutes."]}}